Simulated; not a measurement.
{"formula": "BaO", "space_group": "P6_3/mmc", "property": "point defect", "of": {"defect": "K on Ba's site"}, "method": {"name": "HSE06 supercell at one k-point, with the atoms held where r²SCAN left them after a search in PBEsol, and corrected for its size", "program": "VASP 6.6.1, with our DFT code for the band gap and the permittivities, and pydefect 0.10.1 for the correction", "known_error": "Only two deep acceptors' levels were checked, which were 0.06 and 0.13 eV deeper than measured; it binds localised holes less deeply than our study in r²SCAN, by up to 2 eV in the widest gaps."}, "notes": ["Charges from +1 to −1 were calculated, in a supercell of 48 atoms whose images lie 10.1 Å apart. There, at one mean-value k-point, away from Γ, VASP relaxed seven defect structures with PBEsol, and then, with r²SCAN, the best at each charge that the defect held. A relaxation stops, often at its first step in the second functional, once it is predicted to gain under 4 meV more in the first or 8 meV in the second, and that gain is counted. One that runs out of steps may have up to 50 meV left. The size correction (after Kumagai and Oba) uses a static permittivity of 16 to 38 by axis.", "This K has no valence electron left to give once the defect's charge is −1, so at +1 the further holes are on the host's atoms, some of which may have formed a new bond. Only the nearest neighbours are listed, so longer bonds may be left out.", "The remaining notes are on the crystal's structure and ground state.", "A real form can lie above another if it is made at high pressure or temperature. DFT can also misrank two forms, as r²SCAN puts rutile above anatase, and hcp Co above bcc.", "The gap in r²SCAN is typically 20 to 30% too narrow, by our tests."], "caution": "Some of these results are doubtful; see the notes after them.", "structure": {"cell": {"a": 3.787, "c": 6.616}, "sites": [["Ba", "2c", "1/3", "2/3", 0.25], ["O", "2a", 0, 0, 0]], "relaxed_in": "r²SCAN", "starting_structure": "a calculated one from the Materials Project"}, "values": {"host_band_gap_eV": 3.81, "stable_charges": null, "transition_levels": [{"charges": "+1/-1", "above_valence_band_eV": null, "below_conduction_band_eV": null}]}, "ground_state": {"method": "r²SCAN", "program": "our DFT code", "energy_above_hull_meV_per_atom": 15, "magnetic_order": "none"}, "notes_on_the_results": {"notes": ["VASP then ran HSE06 on three of the defect's structures and on the perfect cell, with the atoms held. Those are the states that were stable in r²SCAN or might become so, and the hybrid hasn't tested any other charge. The valence-band top is the perfect cell's highest level, moved by r²SCAN's step from its k-point to the true top, and the gap of 3.8 eV is HSE06's by our DFT code.", "As the Fermi level rises through the gap, the defect's charge seems to go from +1 to −1. (+1/−1) isn't settled: at a charge of 0, the study in r²SCAN, with self-interaction taken out, traps its hole, and the hybrid binds it less than that study does, and by under 0.6 eV if at all, on a structure from that study. Whatever that state's energy, the charges +1 and −1 cross 0.42 eV above the valence-band top and 3.38 eV below the conduction-band bottom, so the acceptor level is at least that deep. The charge of +1 may not be stable at all, since the state at a charge of 0 may lie lower.", "Counting from the valence-band top, the study from r²SCAN's energies, in the same gap, has (+1/0) unsettled at 0.16 eV; (0/−1) at 0.44 eV. That study's energy at a charge of 0 isn't plain r²SCAN's, whose self-interaction tends to spread a carrier. The trapped hole's energy is taken from its orbital, as calculated in the same structure without that carrier.", "At a charge of −1, it has 6 O at 2.84 Å, where Ba had 6 O at 2.74 Å. At a charge of +1, it has 6 O at 2.59 to 2.81 Å, where Ba had 6 O at 2.74 Å, and lies 0.3 Å off the site, and 2 O atoms have moved 0.9 Å off their sites.", "With self-interaction taken out, the study in r²SCAN traps a hole 0.44 eV from the valence-band top, at a charge of 0. Methods can differ by half an eV or more on such a carrier, even on one structure.", "These further numbers aren't settled. A state at a charge of 0 isn't counted, since a carrier is bound less than in r²SCAN with its self-interaction taken out. If it is counted, then by HSE06's own states, at +1, 0 and −1, the metastable (0/−1) lies 0.25 eV above the valence-band top.", "HSE06 often makes so wide a gap too narrow, by a few tenths of an eV or, in the widest, by over 2 eV, so levels may lie further from one edge or both than is given, and one just inside the true gap may be missed.", "The remaining notes are on the crystal's structure and ground state.", "The crystal lies 15 meV per atom above another structure of this formula, a measured one (COD 9008599) in space group Fm-3m."]}, "run_times": {"this_property": ["Our DFT code, r²SCAN single point (4 atoms, 144 k-points): 4 s on 4 vCPUs (Intel Xeon).", "Our DFT code, HSE06 single point with band energies (4 atoms, 144 k-points, bands at 1 k-point): 7 s on 16 vCPUs (AMD EPYC).", "Our DFT code, r²SCAN single point with band energies (4 atoms, 320 k-points, bands at 4 k-points): 7 s on 4 vCPUs (Intel Xeon Platinum 8259CL).", "Our DFT code, r²SCAN DFPT Γ-point phonons, permittivity and Born charges with their ground state (4 atoms, 196 k-points, 196-point k-mesh for the density and further k-points of its own for the field's response): 15 s on 4 vCPUs (Intel Xeon 6975P-C).", "pydefect, finite-size charge corrections, 11 runs: 2 to 3 s each on 4 vCPUs (AMD EPYC), summing to 25 s.", "Its runs, timed or not, include those on the perfect crystal, and the semilocal search for the defect's structures."]}}